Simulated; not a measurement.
{"formula": "Cu2Ru3O8", "space_group": "C2/m", "property": "magnetic ground state among collinear orders", "method": {"name": "r²SCAN", "program": "dft", "known_error": "On oxides and halides that come out as metals without a U in our tests, it told rightly whether a magnet has a net moment or is an antiferromagnet in 25 of 44, and gave moments to 32 of 38 that have no magnetic order. Its competing phases and elements may have used one too. Put on one zero, their energies agreed within 0.13 meV per atom in nine of ten, but about one magnetic run in fifty ended in another state."}, "notes": ["The moments are spins alone, and a site's is that within a sphere whose radius is about 0.4 of its atom's shortest bond. That holds only a third to three quarters of a 4d or 5d ion's spin.", "A label such as Ru1 counts that element's sites, in the structure's order.", "r²SCAN binds monovalent Cu in oxides too weakly against divalent Cu and the metal, by about 0.1 eV for each Cu atom in our test against measurement. So it makes Cu₂O unstable against CuO and Cu, though the real one is stable.", "Without a U, r²SCAN can turn an insulating oxide or halide with moments into a metal.", "r²SCAN can give a metal moments that are too large, or that the real one lacks, and can choose the wrong order."], "caution": "Some of these results are doubtful; see the notes after them.", "values": {"magnetic_order": "antiferromagnetic", "kind_of_order_is_decided_in_this_method": true, "net_moment_μB_per_formula_unit": 0.0, "site_moments_μB": {"Cu": [0.48, -0.48], "Ru1": [1.04, -1.04], "Ru2": [0.41, -0.41], "O1": [0.07, -0.07], "O2": [0.1, -0.1], "O3": [0.07, -0.07, 0.0]}, "list_of_orders": [{"order": "the ground state's order (spins opposed in all of the Ru2–Ru2 pairs at 2.41 Å, all of the Cu–Cu pairs at 2.97 Å, half of the Ru1–Ru2 pairs at 3.07 Å, half of the Cu–Ru2 pairs at 3.59 Å and all of the Cu–Ru1 pairs at 5.16 Å)", "energy_meV_per_magnetic_atom": -6.9}, {"order": "parallel spins on Cu and Ru1 with Ru2 opposed", "energy_meV_per_magnetic_atom": 0}, {"order": "spins opposed in all of the Cu–Cu pairs at 2.97 Å and all of the Cu–Ru1 pairs at 5.16 Å (1.0 μB on only 1/3 of the Ru)", "energy_meV_per_magnetic_atom": 2.7}]}, "structure": {"cell": {"a": 9.773, "b": 5.572, "c": 5.264, "beta": 101}, "sites": [["Cu", "4i", 0.2814, 0, 0.9325], ["Ru", "2a", 0, 0, 0], ["Ru", "4h", 0, 0.2812, 0.5], ["O", "4i", 0.0968, 0, 0.3697], ["O", "4i", 0.3734, 0, 0.6202], ["O", "8j", 0.1186, 0.2421, 0.857]], "relaxed_in": "r²SCAN", "starting_structure": "a calculated one from the Open Quantum Materials Database"}, "ground_state": {"method": "r²SCAN", "program": "dft", "energy_above_hull_meV_per_atom": 109}, "notes_on_the_results": {"notes": ["By their coarse meshes of k-points, the list's energies can be several meV off.", "Spins are parallel out to 2.84 Å, and opposed in all of the Cu–Cu pairs at 2.97 Å and in all of the Cu–Ru1 pairs at 3.49 Å. That leaves out the Ru atoms with smaller moments.", "This is the lowest state found from 23 collinear starts. The list's distances and energies, per magnetic atom, are from rougher runs with fewer k-points, on the structure relaxed from parallel spins. With the two compared states relaxed and with the full k-points, this state lies 20 meV per magnetic atom below the state whose large Cu and Ru spins are parallel. The list leaves out further states, from +4.2 up. The atoms that count as magnetic here are all of the Cu and 1/3 of the Ru.", "In its magnetic order, a distortion strains the crystal by up to 1.4% and shifts atoms by up to 0.04 Å, which is averaged out in the structure that is given. Before that averaging, Ru1 has 6 O (2 at 1.99, 2 at 2.00 and 2 at 2.04 Å).", "The ground state leaves out spin–orbit coupling, which is strong on Ru, and can change or remove the moments, and with them the order and any gap."]}}